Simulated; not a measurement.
{"formula": "Mn2O3", "space_group": "C2/c", "property": "relaxed structure and formation energy", "method": {"name": "r²SCAN+U (U = 1.7 eV on Mn)", "program": "dft", "known_error": "On oxides and halides with a U in our tests, it missed measured formation enthalpies by 0.03 eV per atom and volumes by 1% on average. Its competing phases and elements may have used any of our builds. Put on one zero, their energies agreed within 0.13 meV per atom in nine of ten, but about one magnetic run in fifty ended in another state."}, "notes": ["A learned potential took the relaxation's first steps, and DFT finished it. No distortion of lower symmetry was looked for, except any that an order of spins or orbitals brings, so the crystal may be unstable against one.", "The hull is built from a list of measured and predicted phases of these elements, in the same method. Most of those were relaxed by a learned potential and then loosely by DFT, which in a few left the potential's cell as it was.", "The energies of the metals with a U, and of O₂, F₂ and Cl₂, each have a shift that is fitted to measured formation enthalpies.", "A label such as O1 counts that element's sites, in the structure's order.", "The formation energy is relative to Mn's fitted energy and O₂'s fitted energy.", "The relaxed crystal is itself among the listed phases, one from the Materials Project.", "In our tests on oxides, the gap in r²SCAN with a U missed measured ones by 0.5 eV on average, and was about as often too wide as too narrow.", "r²SCAN+U can choose the wrong magnetic order, or give one to a crystal that really has none."], "caution": "Some of these results are doubtful; see the notes after them.", "structure": {"cell": {"a": 8.312, "b": 5.408, "c": 5.386, "beta": 120.97}, "sites": [["Mn", "8f", 0.0944, 0.2461, 0.0465], ["O", "4e", 0, 0.4131, 0.25], ["O", "8f", 0.1535, 0.1212, 0.7563]], "relaxed_in": "r²SCAN+U (U = 1.7 eV on Mn)", "before_relaxation": {"source": "a calculated one from the Materials Project", "space_group": "C2/c", "cell": {"a": 8.455, "b": 5.48, "c": 5.445, "beta": 120.47}, "sites": [["Mn", "8f", 0.0955, 0.2472, 0.0472], ["O", "4e", 0, 0.4147, 0.25], ["O", "8f", 0.1522, 0.1229, 0.756]]}}, "values": {"formation_energy_eV_per_atom": -1.975, "energy_above_hull_meV_per_atom": 42, "band_gap_eV": 1.07, "gap_is_direct": false, "least_direct_gap_eV": 1.15, "density_g_per_cm3": 5.05, "volume_Å3_per_atom": 10.38, "magnetic_order": "antiferromagnetic", "kind_of_order_is_decided_in_this_method": true, "net_moment_μB_per_formula_unit": 0.0, "dimensions_of_bonding": 3, "is_polar": false, "nearest_neighbours_Å": {"Mn–O": 1.88}, "neighbours": {"Mn": "6 O at 1.88 to 2.30 Å [MnO₆ octahedron, uneven bonds, angles 79 to 101°]", "O1": "4 Mn (2 at 1.88 and 2 at 2.30 Å, the nearest two 122° apart)", "O2": "4 Mn (1 at 1.93, 2 at 1.98 and 1 at 2.21 Å)"}, "shortest_distances_of_other_pairs_Å": {"Mn–Mn": 2.74}, "lowest_mixture_of_other_formulas": [{"formula": "Mn5O8", "space_group": "C2/m", "share_of_atoms": 0.65, "formation_energy_eV_per_atom": -1.976, "structure_is_from": "the Materials Project"}, {"formula": "Mn3O4", "space_group": "I4_1/amd", "share_of_atoms": 0.35, "formation_energy_eV_per_atom": -2.061}], "energy_above_that_mixture_meV_per_atom": 31}, "measured": ["Measured on Mn2O3 (ζ, perovskite, P-1): band gap 0.45 eV (direct).", "Measured on Mn2O3 (Ia-3): density 4.82 g/cm³ (specific gravity).", "Measured on Mn2O3 (phase not stated): density 5 g/cm³.", "Measured on Mn2O3 (phase not stated): density 4.94 g/cm³.", "Measured on Mn2O3 (phase not stated): formation enthalpy -971.1 kJ/mol (298 K).", "Measured on Mn2O3 (phase not stated): formation enthalpy -959.8 kJ/mol, or -1.99 eV/atom (298 K).", "Measured on Mn2O3 (phase not stated): formation enthalpy -971.6 kJ/mol (298 K).", "Measured on Mn2O3 (Ia-3): volume 10.48 Å³/atom (diffraction).", "Measured on Mn2O3 (Ia-3): volume 10.44 Å³/atom (diffraction).", "Measured on Mn2O3 (Ia-3): volume 10.45 Å³/atom (diffraction)."], "notes_on_the_results": {"notes": ["Through its 6 O, Mn shares a face with 1 Mn, edges with 3 Mn, and corners with 9 Mn (Mn–O–Mn 120 to 135°).", "The crystal lies 42 meV per atom above another structure of this formula, a measured one (COD 9007520) in space group Pbca. That structure has a formation energy of −2.018 eV per atom and 10.6 Å³ per atom, and is listed with 80 atoms in its primitive cell. On its own mesh of k-points, that structure's gap is 0.1 eV in r²SCAN+U (a full calculation may find another magnetic order, and a gap that differs by about 1 eV).", "Occupations of the d shells' natural orbitals, out of 1 for each spin, with U = 1.7 eV on Mn: Mn, majority 0.99 × 3, 0.97, 0.48 and minority 0.25, 0.14, 0.10, 0.07, 0.06.", "The electrons with a U may settle in several states, and this is the lowest that a search found in this cell.", "The band gap is indirect, from a point near k = (0.89, 0, −0.17) to a point near k = (0.57, 0, −0.61). The least direct gap lies at the zone-boundary point k = (1, 0, 0). Here k is in the reciprocal axes of the conventional cell."]}, "run_times": {"relaxation_and_ground_state": ["The learned potential PET-OMat, first guess at the structure, which DFT may not use (10 atoms): 8 s on 4 vCPUs (AMD EPYC).", "r²SCAN+U single point, 15 runs (spin-polarised): from 6 s to 23 s (both of those: 10 atoms, 5×5×5 k-mesh, light settings) on 4 vCPUs (AMD EPYC), summing to 2.8 min.", "r²SCAN+U single point, 4 runs (spin-polarised): from 11 s (20 atoms, 64 k-points, light settings) to 17 s (10 atoms, 392 k-points) on 16 vCPUs (AMD EPYC), summing to 52 s.", "r²SCAN+U search for the lowest filling of the orbitals, 2 runs (10 atoms, 3×3×3 k-mesh, spin-polarised, light settings): 6 to 8 s each on 4 vCPUs (AMD EPYC).", "r²SCAN+U relaxation, 4 runs (spin-polarised): from 13 s to 24 s (both of those: 10 atoms, 180 k-points, 6 steps) on 16 vCPUs (AMD EPYC), summing to 73 s.", "r²SCAN+U single point with band energies, 3 runs (10 atoms, 392 k-points, spin-polarised): from 13 s (bands at 15 k-points) to 24 s (bands at 196 k-points) on 16 vCPUs (AMD EPYC), summing to 53 s.", "Together these used 60 vCPU-minutes."]}}